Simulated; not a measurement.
{"formula": "HgCd3Cl8", "space_group": "R-3m", "property": "point defect", "of": {"defect": "interstitial H"}, "method": {"name": "DD-RSH-CAM supercell at one k-point, with the atoms held where r²SCAN+rVV10 left them after a search in PBEsol, and corrected for its size", "program": "VASP 6.6.1, with our DFT code for the band gap and the permittivities, and pydefect 0.10.1 for the correction", "known_error": "Hydrogen's levels were 0.13 eV from measured ones on average in eight semiconductors, though in wide gaps it came out deep where a shallow state is also seen."}, "notes": ["Charges from +1 to −1 were calculated, in a supercell of 48 atoms whose images lie 10.6 Å apart. There, at one mean-value k-point, away from Γ, VASP relaxed eleven defect structures with PBEsol, and then, with r²SCAN+rVV10, the best at each charge that the defect held. A relaxation stops, often at its first step in the second functional, once it is predicted to gain under 4 meV more in the first or 8 meV in the second, and that gain is counted. One that runs out of steps may have up to 50 meV left. The size correction (after Kumagai and Oba) uses a static permittivity of 4.0 to 8.5 by axis.", "VASP then ran DD-RSH-CAM on four of the defect's structures and on the perfect cell, with the atoms held. Those are the states that were stable in r²SCAN or might become so, and the hybrid hasn't tested any other charge. The valence-band top is the perfect cell's highest level, moved by r²SCAN's step from its k-point to the true top, and the gap of 5.4 eV is DD-RSH-CAM's by our DFT code. These values leave out spin–orbit coupling, which narrows the ground state's gap by 0.04 eV. DD-RSH-CAM's share of exact exchange falls from 100% at short range to 29% at long range, which is the inverse of the crystal's electronic permittivity, and is half way between at 0.4 Å.", "Only its likeliest places were calculated, so a lower one may have been missed. Only the nearest neighbours are listed, so longer bonds may be left out.", "The remaining notes are on the crystal's structure and ground state.", "The gap of a halide in r²SCAN+rVV10 is typically 25 to 35% too narrow, by our tests."], "values": {"host_band_gap_eV": 5.42, "stable_charges": [1, -1], "transition_levels": [{"charges": "+1/-1", "above_valence_band_eV": 3.88, "below_conduction_band_eV": 1.54}]}, "structure": {"cell": {"a": 7.7, "c": 17.432}, "sites": [["Hg", "3a", 0, 0, 0], ["Cd", "9e", 0.5, 0, 0], ["Cl", "6c", 0, 0, 0.2511], ["Cl", "18h", 0.1641, 0.8359, 0.5838]], "relaxed_in": "r²SCAN+rVV10", "starting_structure": "a calculated one from the Alexandria database"}, "ground_state": {"method": "r²SCAN+rVV10", "program": "our DFT code", "energy_above_hull_meV_per_atom": 8, "magnetic_order": "none"}, "notes_on_the_results": {"notes": ["As the Fermi level rises through the gap, the defect's charge goes from +1 to −1. (+1/−1) lies 3.88 eV above the valence-band top and 1.54 eV below the conduction-band bottom. It takes more than one electron at once (negative U), and there the charge 0 lies 0.40 eV higher.", "Counting from the valence-band top, the study from r²SCAN+rVV10's energies, in HSE06's gap of 3.8 eV, has (+1/−1) at 2.69 eV. That puts (+1/−1) 1.08 eV below HSE06's conduction-band bottom.", "At a charge of +1, it has 1 Cl at 1.40 Å. At a charge of −1, it has 1 Hg at 1.62 Å."]}, "run_times": {"this_property": ["Our DFT code, r²SCAN DFPT permittivity and Born charges with their ground state (12 atoms, 4×4×4 k-mesh, further k-points of its own for the field's response): 24 s on 16 vCPUs (Intel Xeon).", "Our DFT code, RPA@r²SCAN dielectric matrix at one q-point with its ground state (12 atoms, 4 k-points, 1,245 empty bands, 150 eV screening cutoff): 19 s on 16 vCPUs (AMD EPYC).", "Our DFT code, DD-RSH-CAM single point (12 atoms, 50 k-points): 88 s on 16 vCPUs (Intel Xeon).", "Our DFT code, DD-RSH-CAM's screened stand-in single point with band energies (12 atoms, 50 k-points, bands at 1 k-point): 78 s on 16 vCPUs (Intel Xeon).", "Our DFT code, r²SCAN single point, 2 runs (12 atoms): 9 s (50 k-points) and 17 s (5×5×5 k-mesh) on 4 vCPUs (Intel Xeon).", "Our DFT code, r²SCAN single point with band energies, 3 runs (12 atoms): from 5 s (50 k-points, bands at 4 k-points) to 10 s (50 k-points, bands at 49 k-points) on 4 vCPUs, summing to 23 s.", "Our DFT code, HSE06 single point with band energies (12 atoms, 50 k-points, bands at 1 k-point): 35 s on 16 vCPUs (AMD EPYC).", "Our DFT code, r²SCAN DFPT Γ-point phonons, permittivity and Born charges with their ground state (12 atoms, 4×4×4 k-mesh, further k-points of its own for the field's response): 29 s on 16 vCPUs (AMD EPYC).", "pydefect, finite-size charge corrections, 17 runs: 2 to 4 s each on 4 vCPUs, summing to 41 s.", "Its runs, timed or not, include those on the perfect crystal, and the semilocal search for the defect's structures."]}}